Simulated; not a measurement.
{"formula": "ZnAs", "space_group": "Pbca", "property": "relaxed structure and ground state", "method": {"name": "RPBE", "program": "dft", "in_general": "The crystal is relaxed with density functional theory in a plane-wave PAW code, using RPBE, a GGA functional, with spin. DFT starts from a learned potential's guess (PET-MAD or PET-OMat) where that lies near the starting structure, and from the starting structure too where the guess goes far. A few collinear magnetic orders are tried wherever a moment survives, and the relaxation keeps the starting symmetry unless such an order lowers it. All this is at 0 K, for perfectly ordered crystals, without zero-point energy, spin–orbit coupling, a Hubbard U or long-range dispersion forces."}, "values": {"volume_Å3_per_atom": 20.83, "density_g_per_cm3": 5.59, "formation_energy_eV_per_atom": -0.103, "band_gap_eV": 0.28, "least_direct_gap_eV": 0.54, "magnetic_order": "none"}, "structure": {"cell": {"a": 5.816, "b": 7.408, "c": 7.735}, "sites": [["Zn", "8c", 0.0404, 0.1176, 0.1342], ["As", "8c", 0.1359, 0.573, 0.8991]], "relaxed_in": "RPBE", "starting_structure": "a measured one from the Crystallography Open Database", "before_relaxation": {"space_group": "Pbca", "cell": {"a": 5.673, "b": 7.275, "c": 7.557}, "sites": [["Zn", "8c", 0.0414, 0.1202, 0.1355], ["As", "8c", 0.1382, 0.5727, 0.8992]]}}, "measured": ["Measured at 300 K: a = 5.673 Å, b = 7.275 Å and c = 7.557 Å (Fischer et al., Inorganic Chemistry, 2014; COD 4340532). The relaxed volume is 6.8% larger. In the measured cell, the relaxed fractional coordinates put every atom within 0.03 Å of its measured place."], "notes_on_the_results": {"notes": ["Relaxed ZnAs: space group Pbca, 16 atoms in the primitive cell, 20.83 Å³ per atom, 5.59 g/cm³", "Neighbours: Zn has 4 As at 2.52 to 2.76 Å and 1 Zn at 2.75 Å [ZnAs₄, with angles of 89 to 132°]. As has 1 As at 2.47 Å and 4 Zn at 2.52 to 2.76 Å.", "Formation energy: −0.103 eV per atom, from hcp Zn (space group P6_3/mmc) and grey As (space group R-3m).", "Magnetism: no moments survive from a start with parallel spins.", "Band gap (RPBE): 0.28 eV, indirect, from a point near k = (0.44, 0, 0) to a point near k = (0.27, 0.21, 0.12). At their nearest, the two edges' k-points lie 0.28 Å⁻¹ apart. The least direct gap is 0.54 eV, at a point near k = (0.46, 0, 0). Here k is in the reciprocal axes of the conventional cell."]}, "run_times": {"this_calculation": ["RPBE single point, 5 runs (16 atoms): from 4 s (48 k-points, light settings) to 17 s (128 k-points) on 4 vCPUs (AMD EPYC), summing to 50 s.", "RPBE relaxation (16 atoms, 72 k-points, 7 steps): 26 s on 4 vCPUs (AMD EPYC).", "RPBE single point with band energies (16 atoms, 72 k-points, bands at 104 k-points): 20 s on 16 vCPUs (AMD EPYC).", "RPBE single point with band energies, 2 runs (16 atoms, 72 k-points): 13 s (bands at 29 k-points) and 14 s (bands at 36 k-points) on 4 vCPUs (AMD EPYC).", "Together these used 12 vCPU-minutes."]}}